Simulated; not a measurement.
{"formula": "Y4PdPt3", "space_group": "Pm", "property": "plasma frequency and Fermi velocity", "method": {"name": "r²SCAN", "program": "The DFT code and BoltzTraP2 26.3.1", "known_error": "In our tests on 28 metals, its plasma frequencies missed the measured ones by 13% in the median and were mostly too high, most of all in the magnets Fe and FeSn, at 1.7 and 2.6 times the measured."}, "notes": ["BoltzTraP2 interpolated the bands from 858 irreducible k-points. The sums over the Fermi surface are at 300 K, without spin–orbit coupling. The plasma frequency is Drude's, unscreened. All electrons are taken to have one mean free path λ, which isn't calculated. Correlations that make electrons heavier are left out."], "values": {"plasma_frequency_eV": 3.7, "rms_fermi_velocity_1e5_m_per_s": 4.46, "resistivity_times_mean_free_path_1e-16_ohm_m2": 16.9, "lowest_plasma_frequency_eV": 3.02, "highest_plasma_frequency_eV": 4.12, "resistivity_times_mean_free_path_along_best_axis_1e-16_ohm_m2": 13.9, "resistivity_times_mean_free_path_along_worst_axis_1e-16_ohm_m2": 24.6}, "structure": {"cell": {"a": 5.55, "b": 4.516, "c": 7.055, "beta": 89.92}, "sites": [["Y", "1a", 0, 0, 0], ["Y", "1a", 0.2136, 0, 0.5017], ["Y", "1b", 0.4966, 0.5, 0.8627], ["Y", "1b", 0.7184, 0.5, 0.3706], ["Pd", "1a", 0.5111, 0, 0.1424], ["Pt", "1a", 0.7003, 0, 0.6415], ["Pt", "1b", 0.0103, 0.5, 0.7286], ["Pt", "1b", 0.2083, 0.5, 0.2248]], "relaxed_in": "r²SCAN", "starting_structure": "a calculated one from the Open Quantum Materials Database"}, "ground_state": {"method": "r²SCAN", "program": "dft", "energy_above_hull_meV_per_atom": 0, "magnetic_order": "none"}, "notes_on_the_results": {"notes": ["The plasma frequency is 4.12 eV along b, 3.86 at 2° from c and 3.02 at 2° from the normal to the bc plane, with a root mean square of 3.70. On their own k-mesh, these sums have 0.58 states per eV and atom at the Fermi level.", "The resistivity times λ is 13.9 × 10⁻¹⁶ Ω m² along b, 15.4 at 2° from c and 24.6 at 2° from the normal to the bc plane, with a harmonic mean of 16.9."]}, "run_times": {"this_property": ["r²SCAN single point with band energies, 5 runs (8 atoms, 240 k-points): from 20 s (bands at 124 k-points) to 37 s (bands at 858 k-points) on 16 vCPUs (AMD EPYC), summing to 2.0 min.", "BoltzTraP2, band interpolation and Boltzmann transport, 3 runs (8 atoms, 4 bands): from 4 s (124 irreducible k-points) to 7 s (858 irreducible k-points) on 4 vCPUs (AMD EPYC), summing to 15 s.", "Together these used 34 vCPU-minutes."]}}